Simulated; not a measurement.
{"material": "amorphous Al₇₅La₂₅ oxynitride with 11% N", "family": "amorphous high-κ oxides", "design": {"base": "Al", "second": "La", "second_percent": 25, "third": null, "third_percent": 0, "fourth": null, "fourth_percent": 0, "nitrogen": 11}, "nominal_atomic_percent": {"Al": 30.97, "La": 10.32, "N": 6.46, "O": 52.25}, "method": "One cell of this glass, which learned potentials quenched from the melt and DFT then relaxed. One cell's values scatter about the glass's. Springs kept the hot anions from pairing. So fast a quench leaves more disorder than a real glass has, and the composition may really crystallise or unmix. VASP then calculated the cells in r²SCAN+rVV10 at one k-point, without spin. A cell counts as relaxed if no force is over 0.15 eV/Å. A learned potential proposes how the ions follow a strain or a field, and directions in which it slides are pinned. That can leave one cell's modulus a fifth too high. The moduli are Voigt's averages, an upper bound. Neighbours are counted within 1.32 times the cation's usual distance to its three nearest anions, and their means are over the cations. The mean bond length averages each kind of bond's median. The formation energy is from the elements' crystals and molecules, whose runs had their own cutoff and k-meshes, with no correction. The electrons' responses are plain r²SCAN's. The spectrum is of independent electrons on a finer mesh, with the empty bands raised by HSE06's shift. Tauc's line is fitted where α is 30,000 to 200,000 per cm, and no gap is given where it ends well below the cells' lowest transitions. The index is at 633 nm, from ε∞ in a finite field, with that spectrum's dispersion.", "check_against_measurements": {"summary": "Against measurements on dense films and bulk glasses of oxides and oxynitrides, this method's mean error, and its root-mean-square error in a change, were: density 1% low and 5% (45 cases); Young's modulus 18% low and 21% (29 cases); index 1% high and 3% (34 cases); dielectric constant κ 3% low and 37% (76 cases); Tauc gap 13% low and 23% (31 cases, and 1 with no value). Over amorphous materials of all sorts, they were 1% high and 2% for 50 bond lengths, and 1% high and 13% for 53 coordination numbers. No formation energy or thermal conductivity was compared.", "properties": {"density": {"bar": "met", "least_change_taken_as_resolved": "12%"}, "Young's modulus": {"bar": "missed, with an error in a change of 21% (23% among films), against a bar of 11% and 64% for predicting no change", "least_change_taken_as_resolved": "26%"}, "refractive index": {"bar": "missed, with an error in a change of 4.1% among films, against a bar of 3.5% and 19% for predicting no change", "least_change_taken_as_resolved": "7%"}, "dielectric constant κ": {"bar": "missed, with an error in a change of 37% (45% among films), against a bar of 15% and 90% for predicting no change", "least_change_taken_as_resolved": "57%"}, "Tauc gap": {"bar": "missed, with an error in a change of 23%, against a bar of 9% and 39% for predicting no change", "least_change_taken_as_resolved": "26%"}, "mean bond length": {"bar": "missed, with an error in a change of 2.7% among films, against a bar of 2% and 22% for predicting no change", "least_change_taken_as_resolved": "4%"}, "mean coordination number": {"bar": "missed, with an error in a change of 13% (15% among films), against a bar of 10% and 69% for predicting no change", "least_change_taken_as_resolved": "17%"}}}, "atoms_in_the_cell": {"Al": 30, "La": 10, "N": 6, "O": 51}, "density_g_per_cm3": 4.084, "youngs_modulus_gpa": 116.151, "mean_coordination": 4.8, "mean_bond_length_angstrom": 2.054, "formation_energy_ev_per_atom": -3.141, "bulk_modulus_gpa": 108.071, "shear_modulus_gpa": 43.968, "failures": [], "structure_from_the_learned_potential": {"cubic_cell_side_angstrom": 10.799, "positions_angstrom": {"Al": [[3.439, 7.494, 0.061], [2.101, 9.612, 6.852], [3.516, 10.408, 9.162], [3.577, 2.576, 9.867], [2.348, 5.144, 8.721], [9.479, 5.125, 0.55], [1.118, 7.758, 9.092], [7.261, 9.424, 4.257], [4.631, 0.013, 5.01], [8.155, 0.334, 8.467], [5.735, 2.94, 0.886], [5.974, 9.298, 7.321], [0.312, 1.068, 1.044], [9.961, 5.349, 3.559], [0.965, 8.796, 1.279], [8.212, 2.635, 10.271], [7.728, 0.209, 1.129], [1.894, 3.234, 6.44], [0.178, 3.276, 9.231], [9.687, 5.72, 8.356], [4.644, 4.128, 7.155], [1.199, 3.23, 3.643], [4.801, 7.864, 4.556], [9.517, 8.281, 3.763], [7.878, 3.645, 2.652], [3.875, 7.205, 7.262], [0.493, 0.882, 8.439], [5.442, 1.471, 7.466], [8.964, 0.974, 3.431], [9.955, 10.202, 6.083]], "La": [[4.705, 10.304, 1.405], [7.537, 6.303, 5.948], [4.38, 3.019, 3.946], [8.612, 8.337, 10.003], [1.995, 4.986, 1.088], [6.206, 5.513, 9.341], [1.561, 0.043, 3.858], [9.195, 2.731, 6.464], [1.061, 6.728, 5.928], [6.4, 6.632, 2.172]], "N": [[5.807, 9.367, 5.383], [10.531, 4.993, 9.856], [0.68, 2.484, 7.567], [4.5, 2.766, 8.323], [2.407, 8.12, 7.813], [9.809, 0.075, 7.749]], "O": [[10.069, 0.644, 4.764], [5.146, 1.527, 5.707], [2.127, 3.695, 9.714], [1.548, 4.921, 7.204], [3.46, 7.278, 5.531], [0.68, 9.348, 5.817], [8.369, 2.528, 3.859], [10.765, 8.861, 2.745], [2.546, 4.225, 3.115], [7.202, 1.43, 7.507], [0.339, 1.612, 10.148], [8.085, 6.529, 8.52], [4.032, 0.622, 3.416], [7.12, 9.411, 0.703], [1.873, 2.21, 4.905], [6.66, 3.444, 10.289], [10.044, 6.816, 4.498], [6.161, 3.872, 2.331], [3.507, 3.895, 5.875], [7.408, 9.531, 8.298], [9.387, 5.015, 6.764], [6.301, 1.319, 1.261], [8.129, 6.285, 0.445], [4.792, 6.438, 0.291], [8.745, 3.494, 1.034], [10.592, 5.411, 1.924], [3.624, 0.888, 10.327], [4.849, 10.57, 7.946], [9.447, 0.678, 1.708], [3.088, 10.25, 5.588], [1.432, 10.512, 1.377], [0.265, 8.534, 10.454], [2.289, 7.62, 1.398], [8.151, 0.839, 10.209], [1.978, 10.711, 8.267], [7.856, 8.063, 3.276], [10.63, 7.205, 8.033], [5.527, 7.632, 7.605], [5.802, 6.418, 4.446], [8.241, 5.173, 3.411], [3.804, 9.066, 10.257], [3.964, 5.566, 8.068], [6.29, 4.671, 6.941], [4.846, 8.471, 2.896], [9.156, 2.986, 8.871], [4.067, 3.309, 0.623], [0.068, 4.21, 4.51], [7.543, 10.758, 3.182], [8.797, 9.169, 5.233], [2.227, 6.504, 9.868], [0.818, 2.18, 2.312]]}}, "structure_relaxed_by_dft": {"cubic_cell_side_angstrom": 10.8, "positions_angstrom": {"Al": [[3.446, 7.495, 0.056], [2.094, 9.59, 6.845], [3.515, 10.421, 9.163], [3.564, 2.58, 9.864], [2.363, 5.149, 8.727], [9.48, 5.129, 0.557], [1.123, 7.756, 9.096], [7.249, 9.431, 4.244], [4.621, 0.01, 5.008], [8.155, 0.343, 8.472], [5.73, 2.949, 0.87], [5.973, 9.302, 7.314], [0.318, 1.068, 1.053], [9.954, 5.357, 3.566], [0.973, 8.793, 1.291], [8.219, 2.635, 10.278], [7.73, 0.206, 1.135], [1.922, 3.22, 6.46], [0.188, 3.271, 9.236], [9.692, 5.719, 8.365], [4.652, 4.131, 7.152], [1.2, 3.234, 3.652], [4.802, 7.869, 4.552], [9.523, 8.294, 3.779], [7.873, 3.65, 2.653], [3.88, 7.192, 7.246], [0.498, 0.869, 8.447], [5.436, 1.471, 7.466], [8.958, 0.981, 3.436], [9.942, 10.192, 6.095]], "La": [[4.699, 10.321, 1.396], [7.55, 6.316, 5.951], [4.389, 3.017, 3.942], [8.607, 8.35, 9.998], [1.991, 4.991, 1.082], [6.218, 5.525, 9.34], [1.541, 0.05, 3.869], [9.213, 2.731, 6.476], [1.057, 6.703, 5.929], [6.411, 6.643, 2.167]], "N": [[5.8, 9.371, 5.382], [10.532, 4.987, 9.868], [0.692, 2.471, 7.58], [4.461, 2.759, 8.302], [2.397, 8.087, 7.794], [9.809, 0.07, 7.76]], "O": [[10.053, 0.638, 4.774], [5.138, 1.525, 5.708], [2.122, 3.703, 9.721], [1.557, 4.906, 7.218], [3.456, 7.271, 5.514], [0.667, 9.345, 5.812], [8.363, 2.536, 3.866], [10.788, 8.852, 2.765], [2.549, 4.221, 3.106], [7.196, 1.434, 7.511], [0.35, 1.604, 10.16], [8.091, 6.541, 8.51], [4.032, 0.614, 3.41], [7.125, 9.408, 0.691], [1.871, 2.217, 4.918], [6.667, 3.447, 10.279], [10.028, 6.819, 4.513], [6.155, 3.875, 2.325], [3.518, 3.913, 5.865], [7.403, 9.539, 8.297], [9.401, 5.015, 6.77], [6.304, 1.329, 1.253], [8.122, 6.281, 0.435], [4.81, 6.45, 0.281], [8.747, 3.496, 1.04], [10.591, 5.425, 1.93], [3.621, 0.895, 10.33], [4.846, 10.57, 7.946], [9.451, 0.674, 1.715], [3.08, 10.24, 5.583], [1.441, 10.512, 1.4], [0.272, 8.535, 10.463], [2.296, 7.615, 1.398], [8.152, 0.839, 10.216], [1.974, 10.681, 8.267], [7.869, 8.081, 3.262], [10.641, 7.195, 8.045], [5.535, 7.628, 7.58], [5.815, 6.431, 4.445], [8.236, 5.182, 3.402], [3.795, 9.07, 10.251], [3.976, 5.565, 8.073], [6.299, 4.668, 6.929], [4.858, 8.484, 2.893], [9.17, 2.977, 8.88], [4.063, 3.323, 0.61], [0.073, 4.226, 4.514], [7.531, 10.772, 3.174], [8.776, 9.171, 5.241], [2.239, 6.51, 9.868], [0.808, 2.177, 2.329]]}}, "run_times": ["melt and quench on the learned potential PET-MAD-S 1.6 (with VASP's single points, to correct its pressure), 6 runs (97 to 104 atoms): 4,636 to 6,565 s each on 4 vCPUs (AMD EPYC).", "r²SCAN+rVV10 relaxation in VASP, 6 runs (97 to 104 atoms): 419 to 1,112 s each on 16 vCPUs (AMD EPYC).", "r²SCAN response to a field in VASP, 4 runs (97 to 99 atoms): 1,559 to 2,172 s each on 16 vCPUs (AMD EPYC).", "r²SCAN+rVV10 force constants in VASP, 4 runs (97 to 99 atoms): 809 to 1,586 s each on 16 vCPUs (AMD EPYC).", "r²SCAN+rVV10 elastic constants in VASP, 6 runs (97 to 104 atoms): 802 to 1,456 s each on 16 vCPUs (AMD EPYC, Intel Xeon).", "HSE06 levels in VASP, 4 runs (97 to 99 atoms): 167 to 369 s each on 16 vCPUs (AMD EPYC).", "r²SCAN optical spectrum in VASP, 4 runs (97 to 99 atoms): 747 to 1,048 s each on 16 vCPUs (AMD EPYC)."]}